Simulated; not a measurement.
{"formula": "PdN2O2", "space_group": "R-3m", "property": "refractive index and optical absorption", "method": {"name": "r²SCAN+rVV10 by independent particles, moved to HSE06's gap, without excitons, local fields, phonons or spin–orbit coupling", "program": "dft", "known_error": "In our tests on 54 crystals with direct gaps over 1.2 eV, it missed the refractive index measured below the gap by 3% on average, while Abbe numbers were about a quarter too high, and absorption near the edge was often only half the measured."}, "notes": ["Local fields would lower the index and the absorption most for light polarised perpendicular to its layers. In our tests on four layered semiconductors, that index less the one within the layers was 0.2 to 0.6 too high, so a large birefringence may be half the real one, and a small one many times too small or of the wrong sign.", "If this gap lies between the filled and the empty d levels of Pd, excitations within that shell can absorb light far below it.", "The onsets share the error of HSE06's gap. We have no test on such crystals, and in our tests on nine compounds of Pd, Pt or Ir without moments, none an oxide, fluoride or chloride, HSE06 missed the measured gap by 0.3 eV on average, either way.", "Coordinates of k are in the reciprocal axes of the conventional cell.", "The remaining notes are on the crystal's structure and ground state.", "In our tests on compounds of Rh, Ir, Pd, Pt or Au with oxygen or a halogen, the gap in r²SCAN+rVV10 was typically 30 to 50% narrower than HSE06's, which may itself be too wide."], "structure": {"cell": {"a": 3.072, "c": 24.232}, "sites": [["Pd", "3a", 0, 0, 0], ["N", "6c", 0, 0, 0.4774], ["O", "6c", 0, 0, 0.2939]], "relaxed_in": "r²SCAN+rVV10", "starting_structure": "a calculated one from the Alexandria database"}, "values": {"refractive_index_at_long_wavelengths": 2.29, "electronic_permittivity": 5.24, "refractive_index_at_589_nm": 2.45, "refractive_index_at_589_nm_by_polarisation": {"across c": 2.61, "along c": 2.09}, "birefringence_at_long_wavelengths": 0.412, "birefringence_at_589_nm": 0.521, "abbe_number": 10, "onset_of_direct_absorption_at_1_per_μm_eV": 3.5, "onset_above_band_gap_eV": 0.49, "onset_of_direct_absorption_at_10_per_μm_eV": 3.55, "direct_absorption_at_589_nm_per_μm": 0, "efficiency_of_an_ideal_solar_cell_0.5_μm_thick_by_direct_absorption_percent": 1.1}, "ground_state": {"method": "r²SCAN+rVV10", "program": "dft", "energy_above_hull_meV_per_atom": 71, "magnetic_order": "none"}, "notes_on_the_results": {"notes": ["Every transition is moved up by 1.35 eV, which makes the least direct gap 3.50 eV, as in HSE06. The band gap in HSE06 is 3.01 eV, and without phonons nothing is absorbed between the two.", "The transition across r²SCAN+rVV10's least direct gap, at a point near k = (0, 0.23, 0.44), is weak: its Kane energy 2|p|²/m is 0.25 eV, as a mean over polarisations (0.29 across c and 0.15 along c). The first transition at that point whose mean Kane energy is 1 eV or more lies 1.63 eV higher. But absorption is strong just above that gap, so the transition across the least direct gap doesn't describe the edge.", "Up to 11 eV, the mean ε₂, smoothed by 0.1 eV, has peaks of 9.4 at 4.7 eV, 4.5 at 7.3 eV, 1.5 at 9.2 eV and 1.1 at 10.7 eV.", "Sunlight (AM1.5G) offers 1.8 mA/cm² above the band gap of 3.01 eV, of which a film 500 nm thick on a mirror, with no reflection at its front, absorbs 0.4 by direct transitions. With only the radiative loss of a perfect absorber with that gap, a film's efficiency would be 1.1%. With so indirect a gap a real film also absorbs with a phonon's help, as silicon does, and could be far more efficient."]}, "run_times": {"this_property": ["HSE06 single point with band energies, 2 runs (5 atoms, 169 k-points): 8 s (bands at 1 k-point) and 11 s (bands at 8 k-points) on 16 vCPUs (AMD EPYC).", "r²SCAN+rVV10 single point with independent-particle optics (5 atoms, 338 k-points, 169-point k-mesh for the optics, 41 bands, k·p interpolation between the k-points): 13 s on 4 vCPUs (AMD EPYC).", "r²SCAN+rVV10 single point with independent-particle optics (5 atoms, 338 k-points, 1 k-point for the optics, 13 empty bands): 8 s on 4 vCPUs (AMD EPYC).", "Together these used 6.5 vCPU-minutes."]}}